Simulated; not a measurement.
{"formula": "Ba2(BO3)Br", "space_group": "P-3m1", "property": "phonon spectrum", "method": {"name": "harmonic phonons by finite displacements in r²SCAN", "program": "The DFT code for the forces and phonopy 4.13 for the interpolation, with our own scripts for the force constants and sums", "known_error": "In our tests of r²SCAN on insulators without moments, the highest optical frequency at Γ, without any longitudinal shift, was typically 1.3% from the measured one (91 crystals) and the entropy at 298 K 1.2% (62), with nine in ten within about 6 and 4%, but one soft polar mode was 30% too low."}, "notes": ["The force constants are from frozen waves at 4 distinct wavevectors, on a superlattice that is at least 11 Å across.", "The LO–TO splitting is from Born charges and ε∞ found by perturbation theory with r²SCAN.", "The optical frequencies at Γ are without the shift of the longitudinal modes.", "The sums over the modes are given whether or not the crystal survives to each temperature, and leave out anharmonicity and thermal expansion.", "An instability between the calculated wavevectors could be missed, as could a weak one to a uniform strain.", "The Debye temperature is that of a Debye spectrum with the same mean frequency, and can lie far from the usual one, which rests on the sound waves.", "The dispersion's lines are in the reciprocal axes of the conventional cell, and run from Γ up to the wave that doubles the primitive cell. A point with * is interpolated, which is least sure for the lowest branches, and can make a real mode imaginary. At ζ = 0 the longitudinal modes have their shift for that direction.", "The remaining notes are on the crystal's structure and ground state.", "The gap in r²SCAN is typically 20 to 30% too narrow, by our tests."], "structure": {"cell": {"a": 5.527, "c": 11.089}, "sites": [["Ba", "2d", "1/3", "2/3", 0.0733], ["Ba", "2d", "1/3", "2/3", 0.7019], ["B", "2c", 0, 0, 0.1322], ["O", "6i", 0.1449, 0.8551, 0.8681], ["Br", "2d", "1/3", "2/3", 0.3874]], "relaxed_in": "r²SCAN", "starting_structure": "a calculated one from the Open Quantum Materials Database"}, "values": {"has_imaginary_modes": false, "highest_frequency_cm-1": 1280, "optical_frequencies_at_gamma_cm-1": [50, 50, 73, 73, 89, 90, 100, 100, 105, 108, 108, 112, 118, 118, 142, 151, 151, 160, 160, 160, 170, 225, 225, 231, 252, 252, 298, 566, 566, 574, 574, 732, 767, 911, 915, 1194, 1194, 1208, 1208], "highest_longitudinal_frequency_at_gamma_cm-1": 1278, "frequencies_at_zone_boundary_cm-1": {"A": [20, 20, 41, 41, 42, 73, 78, 78, 97, 97, 101, 102, 110, 110, 118, 118, 131, 139, 151, 151, 160, 160, 160, 170, 225, 225, 252, 252, 294, 299, 566, 566, 575, 575, 744, 767, 912, 915, 1194, 1194, 1208, 1208], "M": [51, 62, 66, 72, 74, 76, 80, 82, 87, 88, 104, 104, 107, 111, 116, 123, 136, 149, 149, 165, 172, 184, 191, 208, 225, 229, 251, 256, 292, 293, 566, 574, 589, 590, 726, 764, 902, 909, 1189, 1201, 1228, 1276], "L": [55, 60, 61, 69, 74, 76, 83, 83, 92, 94, 96, 104, 108, 111, 116, 123, 134, 149, 150, 165, 172, 185, 191, 208, 225, 229, 251, 256, 288, 299, 566, 574, 588, 591, 726, 764, 902, 909, 1189, 1201, 1230, 1271]}, "dispersion_cm-1": {"(ζ, 0, 0)": {"ζ = 0": [0, 0, 0, 50, 50, 73, 74, 89, 90, 100, 100, 105, 108, 110, 112, 118, 118, 142, 151, 151, 160, 160, 171, 212, 225, 225, 231, 252, 298, 302, 566, 566, 575, 576, 732, 767, 911, 915, 1194, 1194, 1208, 1278], "ζ = 1/4*": [33, 36, 58, 63, 69, 72, 73, 91, 95, 96, 98, 103, 107, 112, 117, 120, 126, 140, 147, 164, 164, 179, 189, 192, 216, 227, 252, 271, 281, 298, 566, 574, 576, 584, 728, 765, 906, 912, 1191, 1205, 1214, 1279], "ζ = 1/2": [51, 62, 66, 72, 74, 76, 80, 82, 87, 88, 104, 104, 107, 111, 116, 123, 136, 149, 149, 165, 172, 184, 191, 208, 225, 229, 251, 256, 292, 293, 566, 574, 589, 590, 726, 764, 902, 909, 1189, 1201, 1228, 1276]}, "(ζ, ζ, 0)": {"ζ = 0": [0, 0, 0, 50, 50, 73, 74, 89, 90, 100, 100, 105, 108, 110, 112, 118, 118, 142, 151, 151, 160, 160, 171, 212, 225, 225, 231, 252, 298, 302, 566, 566, 575, 576, 732, 767, 911, 915, 1194, 1194, 1208, 1278], "ζ = 1/3*": [46, 69, 69, 77, 78, 78, 80, 80, 83, 98, 98, 108, 112, 112, 112, 129, 129, 148, 156, 170, 170, 195, 213, 215, 215, 223, 252, 252, 286, 286, 577, 577, 585, 585, 726, 764, 901, 908, 1204, 1204, 1244, 1244], "ζ = 1/2": [51, 62, 66, 72, 74, 76, 80, 82, 87, 88, 104, 104, 107, 111, 116, 123, 136, 149, 149, 165, 172, 184, 191, 208, 225, 229, 251, 256, 292, 293, 566, 574, 589, 590, 726, 764, 902, 909, 1189, 1201, 1228, 1276]}, "(0, 0, ζ)": {"ζ = 0": [0, 0, 0, 50, 50, 73, 73, 89, 100, 100, 105, 108, 108, 108, 112, 118, 118, 144, 151, 151, 160, 160, 160, 171, 225, 225, 252, 252, 295, 298, 566, 566, 575, 575, 744, 767, 912, 915, 1194, 1194, 1208, 1208], "ζ = 1/4*": [13, 13, 26, 46, 46, 76, 76, 84, 98, 98, 99, 105, 109, 109, 118, 118, 124, 142, 151, 151, 160, 160, 160, 171, 225, 225, 252, 252, 294, 299, 566, 566, 575, 575, 744, 767, 912, 915, 1194, 1194, 1208, 1208], "ζ = 1/2": [20, 20, 41, 41, 42, 73, 78, 78, 97, 97, 101, 102, 110, 110, 118, 118, 131, 139, 151, 151, 160, 160, 160, 170, 225, 225, 252, 252, 294, 299, 566, 566, 575, 575, 744, 767, 912, 915, 1194, 1194, 1208, 1208]}}, "density_of_states": {"bin_width_cm-1": 100, "percent_of_modes": [25, 30, 16, 0, 0, 10, 0, 5, 0, 5, 0, 2, 7]}, "mean_frequency_cm-1": 351, "mean_frequency_by_element_cm-1": {"Ba": 102, "B": 875, "O": 431, "Br": 87}, "debye_temperature_of_the_mean_frequency_K": 674, "widest_gap_cm-1": 274, "branch_groups": [{"branches": 30, "range_cm-1": [0, 302], "kinetic_energy_percent": {"Ba": 40, "O": 36, "Br": 20}}, {"branches": 4, "range_cm-1": [566, 591], "kinetic_energy_percent": {"O": 91}}, {"branches": 1, "range_cm-1": [726, 744], "kinetic_energy_percent": {"B": 79, "O": 21}}, {"branches": 1, "range_cm-1": [764, 767], "kinetic_energy_percent": {"B": 79, "O": 21}}, {"branches": 2, "range_cm-1": [901, 915], "kinetic_energy_percent": {"O": 100}}, {"branches": 4, "range_cm-1": [1189, 1280], "kinetic_energy_percent": {"B": 75, "O": 25}}], "zero_point_energy_meV_per_atom": 65.3, "vibrational_free_energy_meV_per_atom": {"50 K": 65, "100 K": 61, "200 K": 44, "298 K": 19, "600 K": -95, "1000 K": -300}, "vibrational_entropy_J_per_K_mol_atoms": {"50 K": 3.8, "100 K": 10.7, "200 K": 21.0, "298 K": 28.3, "600 K": 43.0, "1000 K": 54.9}, "isochoric_heat_capacity_J_per_K_mol_atoms": {"50 K": 7.0, "100 K": 12.7, "200 K": 17.0, "298 K": 19.3, "600 K": 22.6, "1000 K": 23.9}, "isochoric_specific_heat_at_298_K_J_per_g_K": 0.326, "mean_on_site_force_constant_N_per_m": {"Ba": 102, "B": 584, "O": 268, "Br": 38}, "rms_displacement_along_one_axis_at_298_K_Å": {"Ba": 0.099, "B": 0.092, "O": 0.11, "Br": 0.128}, "rms_displacement_along_one_axis_at_0_K_Å": {"Ba": 0.038, "B": 0.055, "O": 0.063, "Br": 0.051}, "rms_displacement_by_axis_at_298_K_Å": {"Ba": {"c": 0.102, "perpendicular to c": 0.097}, "B": {"c": 0.104, "perpendicular to c": 0.086}, "O": {"c": 0.131, "perpendicular to c": 0.098}, "Br": {"c": 0.12, "perpendicular to c": 0.132}}}, "ground_state": {"method": "r²SCAN", "program": "dft", "energy_above_hull_meV_per_atom": 0, "magnetic_order": "none"}, "notes_on_the_results": {"notes": ["The zone's boundary is listed only where a wave doubles the cell. The softest mode there has 72% of its kinetic energy on Ba, 13% on O and 13% on Br, and moves the atoms mostly perpendicular to c."]}, "run_times": {"this_property": ["r²SCAN single point, 45 runs: from 8 s (14 atoms, 32 k-points) to 30 s (28 atoms, 16 k-points) on 4 vCPUs (AMD EPYC), summing to 16 min.", "r²SCAN DFPT permittivity and Born charges with their ground state (14 atoms, 36 k-points, further k-points of its own for the field's response): 12 s on 16 vCPUs (AMD EPYC).", "phonopy, phonon spectrum and thermal properties from given force constants (14 atoms): 4 s on 4 vCPUs (AMD EPYC).", "phonopy, phonon density of states from given force constants (14 atoms): 2 s on 4 vCPUs (AMD EPYC).", "phonopy, phonon dispersion from given force constants (14 atoms): 2 s on 4 vCPUs (AMD EPYC).", "Together these used 68 vCPU-minutes."]}}